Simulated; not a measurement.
{"material": "amorphous Ti₀.₆La₀.₄O₁.₃₁N₀.₃₃ on 4H-SiC", "family": "amorphous insulators on GaN and silicon carbide", "design": {"channel": "4H-SiC", "host": "Ti", "guest": "La", "share": 0.4, "nitrogen": 0.2}, "what": "one cell of amorphous Ti₀.₆La₀.₄O₁.₃₁N₀.₃₃", "formula": "La15Ti23N13O49", "method": "Quenched from the melt with the learned potential PET-MAD, which also gave the vibrations, and relaxed with its cell in r²SCAN (our DFT code). The gap with vibrations is from one snapshot, so its difference from the gap at rest is noisy. A gap is at Γ. It passes over one filled level for every 20 anions, and up to as many empty ones that are spread over fewer than ten atoms. The optical permittivity is from r²SCAN in VASP.", "check_against_measurements": {"summary": "Barriers for holes were compared with 18 photoemission values from three groups, mostly of simple oxides on GaN. A change of insulator within one group's values was 0.63 eV off, against 1.03 eV for predicting no change, but among the metal oxides alone it was hardly better than predicting no change. Barriers for electrons failed the same check (1.6 eV off, no better than no change), and oxynitrides, the interface's own dipole and the other properties are unchecked.", "properties": {"barrier for holes": {"bar": "missed, with an error in a change of 0.63 eV, where 0.5 was allowed and predicting no change gives 1.03", "least_change_taken_as_resolved": "0.65 eV"}}, "failed": {"barrier for electrons": "an error in a change of 1.63 eV, against a bar of 0.50 and 1.60 for predicting no change"}}, "known_limit": "Against 12 measured cases on GaN and SiC, ten of this method's conduction edges were within about 0.8 eV, as often high as low. MgO's was about 3 eV too low, and that of an oxide of Al and Ti 1.5 eV too high. So a change in the barrier for electrons between insulators was no better than predicting none.", "caveats": ["By our own rule, a cell is partly crystallised if its cations' strongest Bragg peak is over half a perfect crystal's. Glassy ones have 0.15 to 0.4 of it, and some lie between.", "The hybrid's gaps of these glasses can miss those of real films by about 2 eV either way. Silica's is 9.9 eV against a measured 8.9 (Afanas'ev and Stesmans, 2000), and MgO's barriers on GaN are 2.3 eV for holes and 0.1 for electrons, against a measured 1.2 and 2.8 (Supardan and colleagues, 2019)."], "quench_ps": 14.1, "partly_crystallised": false, "density_g_cm3": 4.765, "optical_permittivity_zz": 5.276, "gap_ev": {"r2scan": 2.805, "hse06": 3.844, "dielectric_dependent_pbe0": 4.107, "dielectric_dependent_pbe0_with_vibrations": 3.975}, "cations": {"La": {"anions_around": 7.067, "median_bond_angstrom": 2.544}, "Ti": {"anions_around": 4.957, "median_bond_angstrom": 1.911}}, "largest_force_left_ev_angstrom": 0.039, "structure_from_learned_potential": {"lattice_angstrom": [[11.299, 0.0, 0.0], [0.0, 11.299, 0.0], [0.0, 0.0, 11.299]], "sites_fractional": [["O", 0.8134, 0.897, 0.9387], ["Ti", 0.6763, 0.0412, 0.5559], ["N", 0.9664, 0.4138, 0.4526], ["O", 0.7237, 0.9633, 0.4123], ["Ti", 0.904, 0.1388, 0.6405], ["Ti", 0.953, 0.2342, 0.4048], ["N", 0.8666, 0.2883, 0.6895], ["Ti", 0.2705, 0.6288, 0.4474], ["O", 0.2734, 0.2275, 0.6882], ["O", 0.4855, 0.4825, 0.1774], ["La", 0.0886, 0.7887, 0.2579], ["N", 0.3767, 0.2296, 0.2211], ["O", 0.1072, 0.6536, 0.4326], ["O", 0.8075, 0.2642, 0.2941], ["N", 0.7398, 0.0314, 0.162], ["La", 0.8003, 0.6077, 0.0759], ["La", 0.173, 0.0262, 0.5887], ["Ti", 0.8499, 0.9269, 0.0968], ["N", 0.041, 0.1849, 0.531], ["Ti", 0.7487, 0.0331, 0.8642], ["O", 0.0848, 0.2464, 0.2934], ["O", 0.5495, 0.929, 0.5655], ["Ti", 0.7617, 0.0931, 0.315], ["La", 0.4462, 0.7154, 0.1788], ["N", 0.437, 0.3409, 0.4361], ["O", 0.8553, 0.5231, 0.7082], ["O", 0.7963, 0.5459, 0.2884], ["O", 0.5401, 0.3558, 0.7327], ["O", 0.3896, 0.9658, 0.7497], ["Ti", 0.5676, 0.6054, 0.5123], ["Ti", 0.365, 0.4068, 0.2494], ["N", 0.1857, 0.9801, 0.3097], ["La", 0.4834, 0.4711, 0.9502], ["N", 0.3935, 0.8681, 0.0068], ["N", 0.8429, 0.153, 0.9193], ["N", 0.2752, 0.5061, 0.3426], ["O", 0.4121, 0.2272, 0.9706], ["O", 0.192, 0.7242, 0.0948], ["O", 0.2706, 0.4029, 0.1058], ["Ti", 0.0915, 0.0869, 0.2358], ["Ti", 0.5463, 0.3367, 0.5713], ["La", 0.4626, 0.1584, 0.7733], ["La", 0.1995, 0.3502, 0.4914], ["O", 0.3174, 0.4566, 0.8091], ["O", 0.8082, 0.1507, 0.4933], ["O", 0.0431, 0.8876, 0.4939], ["Ti", 0.2865, 0.2445, 0.0701], ["O", 0.0232, 0.0555, 0.7269], ["Ti", 0.0126, 0.7509, 0.5529], ["Ti", 0.4825, 0.8958, 0.8701], ["O", 0.3431, 0.0914, 0.4504], ["O", 0.0945, 0.4031, 0.6893], ["O", 0.562, 0.6295, 0.3593], ["O", 0.9246, 0.4293, 0.9978], ["O", 0.6455, 0.7256, 0.1491], ["O", 0.3019, 0.7624, 0.338], ["O", 0.3807, 0.6277, 0.9986], ["Ti", 0.209, 0.3404, 0.7844], ["La", 0.7751, 0.3795, 0.8503], ["O", 0.1326, 0.8613, 0.8883], ["O", 0.427, 0.6787, 0.5575], ["O", 0.9299, 0.6822, 0.9217], ["La", 0.7255, 0.7685, 0.343], ["O", 0.3153, 0.8785, 0.5364], ["O", 0.1632, 0.2766, 0.9241], ["Ti", 0.3316, 0.9288, 0.3707], ["O", 0.3464, 0.737, 0.781], ["La", 0.0656, 0.0611, 0.9211], ["Ti", 0.9403, 0.4159, 0.6256], ["O", 0.5696, 0.1762, 0.5682], ["Ti", 0.2549, 0.6141, 0.7336], ["O", 0.9361, 0.0807, 0.3085], ["O", 0.8773, 0.7961, 0.1872], ["O", 0.0137, 0.5798, 0.216], ["Ti", 0.4405, 0.8362, 0.6335], ["O", 0.9313, 0.7803, 0.6959], ["N", 0.1605, 0.626, 0.8686], ["La", 0.8755, 0.2586, 0.1], ["O", 0.1815, 0.1232, 0.0946], ["Ti", 0.2742, 0.7574, 0.9545], ["O", 0.5639, 0.7979, 0.7704], ["O", 0.7037, 0.3702, 0.0854], ["O", 0.6431, 0.45, 0.5173], ["O", 0.4558, 0.9348, 0.2678], ["O", 0.2617, 0.5261, 0.5802], ["Ti", 0.0447, 0.74, 0.822], ["La", 0.1088, 0.5223, 0.0385], ["Ti", 0.4449, 0.1882, 0.3718], ["La", 0.6528, 0.3993, 0.2878], ["O", 0.6736, 0.5584, 0.9029], ["La", 0.5245, 0.0606, 0.1165], ["O", 0.5977, 0.1603, 0.3128], ["O", 0.8959, 0.6905, 0.4439], ["N", 0.7605, 0.0305, 0.6927], ["O", 0.6783, 0.7002, 0.5591], ["O", 0.1365, 0.7112, 0.6617], ["La", 0.7527, 0.7088, 0.7659], ["O", 0.0004, 0.9917, 0.1103], ["Ti", 0.944, 0.5537, 0.361], ["N", 0.5792, 0.0307, 0.905]]}, "structure_after_r2scan": {"lattice_angstrom": [[11.446, 0.047, -0.492], [0.047, 11.127, -0.034], [-0.492, -0.034, 11.378]], "sites_fractional": [["O", 0.7988, 0.8838, 0.9394], ["Ti", 0.6817, 0.0418, 0.5529], ["N", 0.9707, 0.4174, 0.4523], ["O", 0.7221, 0.9605, 0.41], ["Ti", 0.9172, 0.1368, 0.635], ["Ti", 0.9564, 0.2375, 0.4023], ["N", 0.8891, 0.2854, 0.6965], ["Ti", 0.2701, 0.6324, 0.4479], ["O", 0.274, 0.2273, 0.6856], ["O", 0.4721, 0.4766, 0.1894], ["La", 0.0929, 0.7858, 0.2388], ["N", 0.3687, 0.2222, 0.2202], ["O", 0.1068, 0.6628, 0.4274], ["O", 0.8002, 0.2687, 0.301], ["N", 0.7323, 0.0304, 0.1628], ["La", 0.7982, 0.6082, 0.0756], ["La", 0.1854, 0.0228, 0.6021], ["Ti", 0.8417, 0.9299, 0.097], ["N", 0.0407, 0.1864, 0.5367], ["Ti", 0.7389, 0.0244, 0.8614], ["O", 0.0881, 0.2489, 0.3114], ["O", 0.5473, 0.9339, 0.5493], ["Ti", 0.7538, 0.0946, 0.3175], ["La", 0.4398, 0.7133, 0.1885], ["N", 0.4368, 0.3404, 0.4297], ["O", 0.8634, 0.522, 0.703], ["O", 0.8024, 0.5458, 0.2831], ["O", 0.5529, 0.3517, 0.7352], ["O", 0.3896, 0.9682, 0.7381], ["Ti", 0.5786, 0.6104, 0.5144], ["Ti", 0.3559, 0.4034, 0.2566], ["N", 0.1787, 0.9772, 0.3069], ["La", 0.502, 0.476, 0.9643], ["N", 0.398, 0.8745, 0.0031], ["N", 0.8337, 0.1411, 0.9285], ["N", 0.2697, 0.5066, 0.3461], ["O", 0.3983, 0.2114, 0.9741], ["O", 0.2061, 0.7193, 0.0935], ["O", 0.2553, 0.3995, 0.1101], ["Ti", 0.0833, 0.0905, 0.2383], ["Ti", 0.5455, 0.3366, 0.5722], ["La", 0.4618, 0.1658, 0.7814], ["La", 0.2039, 0.3488, 0.4934], ["O", 0.3295, 0.447, 0.8163], ["O", 0.8083, 0.1459, 0.4943], ["O", 0.0379, 0.9005, 0.5054], ["Ti", 0.2764, 0.243, 0.0694], ["O", 0.0335, 0.0515, 0.7283], ["Ti", 0.0159, 0.7574, 0.5527], ["Ti", 0.4769, 0.8902, 0.8643], ["O", 0.3412, 0.0955, 0.4501], ["O", 0.1077, 0.4178, 0.6854], ["O", 0.572, 0.6258, 0.3603], ["O", 0.9088, 0.4231, 0.9992], ["O", 0.6366, 0.7096, 0.1481], ["O", 0.3009, 0.7617, 0.3366], ["O", 0.3914, 0.6277, 0.0044], ["Ti", 0.2144, 0.3391, 0.786], ["La", 0.7746, 0.3833, 0.8281], ["O", 0.1368, 0.8603, 0.8907], ["O", 0.4404, 0.6809, 0.5518], ["O", 0.9473, 0.6791, 0.9213], ["La", 0.7308, 0.7661, 0.3383], ["O", 0.312, 0.8747, 0.5326], ["O", 0.1589, 0.274, 0.9151], ["Ti", 0.3278, 0.9317, 0.3724], ["O", 0.3528, 0.7336, 0.792], ["La", 0.0497, 0.0633, 0.9244], ["Ti", 0.9493, 0.4159, 0.6255], ["O", 0.5746, 0.1772, 0.5659], ["Ti", 0.2595, 0.6125, 0.7374], ["O", 0.9323, 0.0898, 0.3025], ["O", 0.8704, 0.7965, 0.1854], ["O", 0.0101, 0.5797, 0.208], ["Ti", 0.4538, 0.8418, 0.6227], ["O", 0.9359, 0.7771, 0.6921], ["N", 0.1686, 0.6178, 0.8666], ["La", 0.8449, 0.2614, 0.1034], ["O", 0.1552, 0.1408, 0.1005], ["Ti", 0.2797, 0.7556, 0.9559], ["O", 0.5652, 0.8032, 0.7609], ["O", 0.6793, 0.384, 0.084], ["O", 0.6454, 0.4487, 0.5284], ["O", 0.4443, 0.9391, 0.2715], ["O", 0.2725, 0.5324, 0.5827], ["Ti", 0.0519, 0.736, 0.8198], ["La", 0.0946, 0.5209, 0.029], ["Ti", 0.4451, 0.182, 0.3709], ["La", 0.6499, 0.4115, 0.2966], ["O", 0.683, 0.5647, 0.8906], ["La", 0.5114, 0.0541, 0.1131], ["O", 0.5961, 0.1599, 0.3131], ["O", 0.898, 0.6871, 0.4454], ["N", 0.764, 0.0236, 0.6945], ["O", 0.6889, 0.709, 0.56], ["O", 0.1425, 0.716, 0.6634], ["La", 0.7628, 0.7181, 0.7661], ["O", 0.9953, 0.9834, 0.1132], ["Ti", 0.9541, 0.5575, 0.3578], ["N", 0.5749, 0.0267, 0.9023]]}, "run_times": ["r²SCAN and HSE06 on the channel's crystal in our DFT code (8 atoms): 8 s on 16 vCPUs (Intel Xeon).", "melt, quench and vibrations of the glass with PET-MAD, 6 runs (100 atoms): 874 to 1,607 s each on 4 vCPUs (Intel Xeon).", "r²SCAN relaxation of the glass in our DFT code, 6 runs (100 atoms): 153 to 764 s each on 16 vCPUs (AMD EPYC, Intel Xeon).", "levels of the glass in our DFT code, once with HSE06 and twice with dielectric-dependent PBE0, 6 runs (100 atoms): 286 to 585 s each on 16 vCPUs (AMD EPYC, Intel Xeon).", "melt and quench of the insulator on the channel with PET-MAD, 10 runs (271 atoms): 593 to 1,262 s each on 16 vCPUs (AMD EPYC, Intel Xeon).", "r²SCAN relaxation of the stack in our DFT code, 10 runs (367 atoms): 201 to 1,029 s each on 16 vCPUs (AMD EPYC, Intel Xeon)."]}